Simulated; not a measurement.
{"formula": "GdPt4In", "space_group": "F-43m", "property": "magnetic ground state among collinear orders", "method": {"name": "r²SCAN", "program": "dft", "known_error": "On compounds whose moments are Gd's in our tests, it told rightly whether a magnet has a net moment or is an antiferromagnet in 74 of 88, and gave a net moment to 14 of the 68 antiferromagnets. Its competing phases and elements may have used one too. Put on one zero, their energies agreed within 0.13 meV per atom in nine of ten, but about one magnetic run in fifty ended in another state."}, "notes": ["The moments are spins alone, and a site's is that within a sphere whose radius is about 0.4 of its atom's shortest bond.", "The values with spin–orbit coupling rest on a further run, with no atom moved and the spins started along c. All the others leave it out.", "The polarisation is averaged over about 0.1 eV.", "r²SCAN can choose the wrong magnetic order in a metal."], "caution": "Some of these results are doubtful; see the notes after them.", "values": {"magnetic_order": "ferromagnetic", "kind_of_order_is_decided_in_this_method": false, "net_moment_μB_per_formula_unit": 7.09, "magnetisation_T": 0.75, "site_moments_μB": {"Gd": 7.04}, "spin_polarisation_at_fermi_level_percent": 7, "with_spin_orbit": {"sizes_of_spin_moments_μB": {"Gd": 7.01}, "net_spin_moment_μB_per_formula_unit": 7.03}, "without_it_on_the_same_k_points": {"sizes_of_spin_moments_μB": {"Gd": 7.04}, "net_spin_moment_μB_per_formula_unit": 7.04}, "list_of_orders": [{"order": "parallel spins", "energy_meV_per_magnetic_atom": 0}, {"order": "spins opposed in half of the Gd–Gd pairs at 5.38 Å", "energy_meV_per_magnetic_atom": 0.4}, {"order": "spins opposed in 2/3 of the Gd–Gd pairs at 5.38 Å", "energy_meV_per_magnetic_atom": 1.7}]}, "structure": {"cell": {"a": 7.606}, "sites": [["Gd", "4a", 0, 0, 0], ["Pt", "16e", 0.6245, 0.6245, 0.6245], ["In", "4c", 0.25, 0.25, 0.25]], "relaxed_in": "r²SCAN", "starting_structure": "a calculated one from the Materials Project"}, "ground_state": {"method": "r²SCAN", "program": "dft", "energy_above_hull_meV_per_atom": 9}, "notes_on_the_results": {"notes": ["By their coarse meshes of k-points, the list's energies can be several meV off.", "The magnetic order is undecided, since the lowest states are too close to rank with confidence. One of them has opposed spins and no net moment, and the values are for another.", "This is the lowest state found from three collinear starts. The list's distances and energies, per Gd, are from rougher runs with fewer k-points, on the structure relaxed from parallel spins. With the full k-points, and relaxed only where that promised a gain, the best other state lies within 0.1 meV per Gd of it."]}}